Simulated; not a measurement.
{"subject": "A step of wet etching: the Si–Si bond of SiH(OSiH₃)(SiH₃)–SiH₃, attacked in water by OH⁻, with 3 further water molecules", "context": "The cluster is a free molecule that stands for one site of silicon's native oxide, with no lattice to hold it. The etchant is met in TMAH, KOH and ammonia baths. Clusters and etchants are crossed systematically, so this needn't be a workable etch, and one step's rate isn't a film's etch rate.", "cluster_smiles": "[SiH3]O[SiH:1]([SiH3])[SiH3:2]", "etchant_smiles": "[OH-:3]", "numbered_atoms": "1 is the centre, 2 leaves it, and 3 or an atom like it attacks. Protons on N, O, S and halogens are free to move, so the names are of the starting forms.", "total_charge": -1, "method": {"search": "A learned potential (OrbMol-v2), with a correction for the solvent that we fitted to DFT, searched at random for the complexes, intermediates and saddles, with protons passing directly or by way of the other molecules. It kept only paths on which the named etchant breaks the named bond, though a water may bind the centre too, and which leave the cluster's other bonds whole. So an attack by another of the molecules, on another bond or on a capping group may be faster. Most of that search ran on a quicker network that we taught to copy the potential, which then refined the lowest. All structures are closed shells, so no path by way of radicals, or of the solid's own electrons and holes, was searched.", "structures_and_vibrations": "B3LYP-D4 in PySCF, in a C-PCM continuum of water with SMD's radii (but at least 2 Å for metals), then converged the lowest candidates, followed each saddle downhill to both its ends by relaxations in short steps, and gave the vibrations, by differences of its forces. Its basis is def2-SVP on H to F, and def2-TZVP on heavier atoms without the main groups' f functions, with diffuse functions on N, chalcogens and halogens. Every structure, vibration and energy here is from DFT or beyond. ", "energies": "Final energies are single points by PySCF, in the def2-TZVPD basis with density fitting, in SMD's continuum of water at 25 °C, with SMD18's radii for Br and I and at least 2 Å for each metal. Elements past Kr have def2's scalar-relativistic core potentials, and there is no other relativity, no spin–orbit coupling and no counterpoise correction. The second continuum is C-PCM, with 1.2 times the van der Waals radii (1.32 Å for H, and at least 2.4 Å for metals) and no surface tensions. The values in a vacuum are on the same structures. There most ions with two or more negative charges don't bind their last electrons, which only the basis holds in. CCSD(T) is a composite estimate of its basis limit in a vacuum, with ωB97M-V's solvation energy added: Hartree–Fock in quadruple zeta, MP2's correlation extrapolated from triple and quadruple zeta (both by PySCF), and Psi4's DLPNO-CCSD(T) less its local MP2 in triple zeta, with its normal cut-offs, but for a tight one on pairs and looser ones on triples. The bases are jun-cc-pV(n+d)Z for H, B to F and Al to Cl, cc-pwCVnZ for the d block, and aug-cc-pwCVnZ less its highest diffuse shell for the heavier p block, with core potentials from Cu on. The d block's outer cores and the heavier p block's d shells are correlated, and other cores are frozen. On 14 small reactions of ours, the local approximation was 0.014 eV (0.6% of their mean size) from canonical CCSD(T) on average, and at most 0.04 eV (3%), and bound every complex a little too weakly.", "charges_and_bond_orders": "Charges, Wiberg's bond orders (both in intrinsic atomic orbitals) and frontier levels are ωB97M-V's in SMD. Atoms are numbered by their lines in that point's own structure, and angles are in degrees.", "free_energies": "A free energy adds to each method's energy the zero-point and thermal terms of a rigid rotor and harmonic oscillator, with Grimme's free-rotor entropy for soft modes, at 1 mol/L. Each state is the lowest arrangement that was found for it, with no symmetry number or entropy of conformers, so values are for one bond. Changes of conformer and of hydrogen bonds, the moves of protons away from an intermediate's centre or within the reactants' and products' complexes, and a metal's uptake of water are all taken to be fast.", "barriers_and_rates": "The barrier is the largest rise in free energy along the path, from the separate reactants, their complex, or any intermediate that is reached before that rise's top. B3LYP-D4, with estimated thermal terms, judges which minima off the path are so reached. But where such a minimum seemed deep enough to raise the barrier, and its way in lay within about 30 kJ/mol of that top, ωB97M-V at 25 °C settles it for all methods. Every method's barrier is along the path that is lowest by ωB97M-V, which needn't be its own lowest. Rates are Eyring's, with no tunnelling or recrossing. The continuum is that of pure water at 25 °C at every temperature, which is a rough stand-in for a hot or concentrated bath, and its own entropy is counted in the energy. Bringing molecules together costs a gas's entropy here, so a barrier from the separate reactants probably grows too fast with temperature, by roughly 15 kJ/mol in 100 K, and these rates give no reliable activation energy."}, "known_errors": "These calculations missed their check against measurements, in every method. On 31 measured rates of molecules in water, ωB97M-V's barriers are 13 kJ/mol (17%) off on average, which is over a hundredfold in rate. It orders 49 of 53 clearly different pairs of molecules' rates rightly, but its differences are about as far off as the measured ones are large. Against 19 etch rates of Si, Ge and their compounds, each taken as one site's barrier, it's 27 kJ/mol (30%) off, and orders only 16 of 21 clear pairs rightly, so it doesn't predict selectivities. Its 22 activation energies are 30 kJ/mol (51%) too low on average. No molecule tested an oxidation, fluoride's attack on Si, or any bond of Si or Ge but Si–O, and nothing tested HfO₂, ZrO₂, a low-k film or any III–V compound but AlN. For Si–Si and Si–H bonds, ωB97M-V's barriers are 4 kJ/mol (5%) off on average against five etch rates of silicon, in baths with no oxidant. Water's own path also runs in such a bath, so a barrier above water's doesn't mean that this etchant slows the step. In our own tests, three new searches in place of the one, with an earlier and less thorough way of following them up, moved 102 barriers by 4 kJ/mol (6%) on average, 13 of them by over 10, and by at most 26. Converging and vibrating the structures again in a triple-zeta basis on every atom moved 21 smaller cases' barriers by 1.2 kJ/mol (1.4%) on average, and by at most 4. The forces leave out the grid's response. Adding it, on a finer grid, moved 34 structures' free energies by 0.3 kJ/mol on average (0.4% of a typical barrier), and by at most 3.", "separate_reactants": {"about": "The zero of every level is the cluster alone at 1 mol/L, and the etchant together with its waters at 1 mol/L, each in the continuum.", "cluster": {"centre": "Si3", "centre's_charge": 0.69, "centre's_neighbours": [{"atoms": "Si3–Si5", "group": "SiH₃, which leaves", "length_ang": 2.353, "bond_order": 0.96, "charge": 0.36}, {"atoms": "Si3–O2", "group": "O(Si)", "length_ang": 1.66, "bond_order": 0.72, "charge": -1.01, "hydrogen_bonds_accepted": 0, "angle_from_the_leaving_atom": 110}, {"atoms": "Si3–Si4", "group": "SiH₃", "length_ang": 2.354, "bond_order": 0.96, "charge": 0.35, "angle_from_the_leaving_atom": 111}, {"atoms": "Si3–H9", "group": "H", "length_ang": 1.487, "bond_order": 0.92, "charge": -0.14, "angle_from_the_leaving_atom": 110}], "highest_filled_eV": -9.36, "lowest_empty_eV": 0.817}, "etchant_with_its_waters": {"molecules": "OH⁻ + 3 H₂O", "highest_filled_eV": -9.85}}, "mechanism": "associative: the centre takes a new group, and the bond breaks afterwards", "lowest_path_found": [{"point": "the reactants' complex", "molecules": "Si₄H₁₀O + OH⁻ + 3 H₂O", "free_energy_at_25_C_kJ_per_mol": {"ωB97M-V": 33.2, "PBE0-D3(BJ)": 33.6, "r²SCAN-D4": 32.0, "LC-ωPBE-D3(BJ)": 34.7, "CCSD(T)": 35.6, "ωB97M-V in C-PCM": 39.7}, "energy_without_thermal_terms_by_ωB97M-V_kJ_per_mol": -24.5, "centre": "Si3", "centre's_charge": 0.66, "centre's_neighbours": [{"atoms": "Si3–Si5", "group": "SiH₃, which leaves", "length_ang": 2.352, "bond_order": 0.96, "charge": 0.36}, {"atoms": "Si3–O2", "group": "O(Si)", "length_ang": 1.669, "bond_order": 0.71, "charge": -1.0, "hydrogen_bonds_accepted": 1, "angle_from_the_leaving_atom": 110}, {"atoms": "Si3–Si4", "group": "SiH₃", "length_ang": 2.354, "bond_order": 0.96, "charge": 0.35, "angle_from_the_leaving_atom": 111}, {"atoms": "Si3–H13", "group": "H", "length_ang": 1.485, "bond_order": 0.92, "charge": -0.13, "angle_from_the_leaving_atom": 110}], "imaginary_modes_counted_as_real_per_cm": ["5i"]}, {"point": "saddle 1", "what": "Between the two ends of its descents, Si3–O7 forms and H21 moves from O7 to O6.", "unstable_mode_per_cm": "359i", "that_mode_mostly_changes": ["O6–H21", "O7–H21"], "free_energy_at_25_C_kJ_per_mol": {"ωB97M-V": 33.1, "PBE0-D3(BJ)": 37.0, "r²SCAN-D4": 30.5, "LC-ωPBE-D3(BJ)": 38.1, "CCSD(T)": 41.7, "ωB97M-V in C-PCM": 31.0}, "energy_without_thermal_terms_by_ωB97M-V_kJ_per_mol": -29.5, "note": "By ωB97M-V, with the thermal terms, it lies under a neighbouring minimum, and so is no barrier from that side.", "centre": "Si3", "centre's_charge": 0.68, "centre's_neighbours": [{"atoms": "Si3–Si5", "group": "SiH₃, which leaves", "length_ang": 2.344, "bond_order": 0.96, "charge": 0.36}, {"atoms": "Si3–O2", "group": "O(Si)", "length_ang": 1.699, "bond_order": 0.64, "charge": -1.03, "hydrogen_bonds_accepted": 0, "angle_from_the_leaving_atom": 106}, {"atoms": "Si3–Si4", "group": "SiH₃", "length_ang": 2.344, "bond_order": 0.96, "charge": 0.36, "angle_from_the_leaving_atom": 113}, {"atoms": "Si3–O7", "group": "OH₂", "length_ang": 2.554, "bond_order": 0.13, "charge": -0.81, "hydrogen_bonds_accepted": 1, "angle_from_the_leaving_atom": 76}, {"atoms": "Si3–H13", "group": "H", "length_ang": 1.479, "bond_order": 0.92, "charge": -0.14, "angle_from_the_leaving_atom": 115}], "other_changing_bonds": [{"atoms": "O6–H21", "length_ang": 1.308, "bond_order": 0.36}, {"atoms": "O7–H21", "length_ang": 1.134, "bond_order": 0.51}]}, {"point": "intermediate 1", "what": "an adduct", "molecules": "Si₄H₁₁O₂⁻ + 3 H₂O", "free_energy_at_25_C_kJ_per_mol": {"ωB97M-V": 5.8, "PBE0-D3(BJ)": 14.7, "r²SCAN-D4": 11.5, "LC-ωPBE-D3(BJ)": 13.4, "CCSD(T)": 13.5, "ωB97M-V in C-PCM": 2.2}, "energy_without_thermal_terms_by_ωB97M-V_kJ_per_mol": -70.9, "centre": "Si3", "centre's_charge": 0.72, "centre's_neighbours": [{"atoms": "Si3–Si5", "group": "SiH₃, which leaves", "length_ang": 2.358, "bond_order": 0.94, "charge": 0.31}, {"atoms": "Si3–O2", "group": "O(Si)", "length_ang": 1.885, "bond_order": 0.43, "charge": -1.03, "hydrogen_bonds_accepted": 1, "angle_from_the_leaving_atom": 92}, {"atoms": "Si3–Si4", "group": "SiH₃", "length_ang": 2.355, "bond_order": 0.94, "charge": 0.33, "angle_from_the_leaving_atom": 120}, {"atoms": "Si3–O8", "group": "OH", "length_ang": 1.863, "bond_order": 0.46, "charge": -0.91, "hydrogen_bonds_accepted": 1, "angle_from_the_leaving_atom": 90}, {"atoms": "Si3–H13", "group": "H", "length_ang": 1.484, "bond_order": 0.9, "charge": -0.17, "angle_from_the_leaving_atom": 121}]}, {"point": "saddle 2", "what": "Between the two ends of its descents, Si3–Si5 breaks.", "unstable_mode_per_cm": "59i", "that_mode_mostly_changes": ["Si3–Si5"], "free_energy_at_25_C_kJ_per_mol": {"ωB97M-V": 13.8, "PBE0-D3(BJ)": 27.8, "r²SCAN-D4": 25.3, "LC-ωPBE-D3(BJ)": 36.7, "CCSD(T)": 22.0, "ωB97M-V in C-PCM": 12.5}, "energy_without_thermal_terms_by_ωB97M-V_kJ_per_mol": -52.2, "centre": "Si3", "centre's_charge": 1.15, "centre's_neighbours": [{"atoms": "Si3–Si5", "group": "SiH₃, which leaves", "length_ang": 3.413, "bond_order": 0.15, "charge": -0.27}, {"atoms": "Si3–O2", "group": "O(Si)", "length_ang": 1.67, "bond_order": 0.69, "charge": -1.0, "hydrogen_bonds_accepted": 1, "angle_from_the_leaving_atom": 175}, {"atoms": "Si3–Si4", "group": "SiH₃", "length_ang": 2.338, "bond_order": 0.95, "charge": 0.33, "angle_from_the_leaving_atom": 74}, {"atoms": "Si3–O6", "group": "OH", "length_ang": 1.68, "bond_order": 0.68, "charge": -0.87, "hydrogen_bonds_accepted": 2, "angle_from_the_leaving_atom": 74}, {"atoms": "Si3–H13", "group": "H", "length_ang": 1.482, "bond_order": 0.87, "charge": -0.18, "angle_from_the_leaving_atom": 76}], "other_imaginary_modes_counted_as_real_per_cm": ["4i"]}, {"point": "intermediate 2", "what": "an intermediate with the bond broken and a new group on the centre", "molecules": "Si₃H₈O₂ + SiH₃⁻ + 3 H₂O", "free_energy_at_25_C_kJ_per_mol": {"ωB97M-V": -1.5, "PBE0-D3(BJ)": 9.4, "r²SCAN-D4": 4.7, "LC-ωPBE-D3(BJ)": 21.4, "CCSD(T)": 7.7, "ωB97M-V in C-PCM": -4.6}, "energy_without_thermal_terms_by_ωB97M-V_kJ_per_mol": -69.2, "centre": "Si3", "centre's_charge": 1.18, "centre's_neighbours": [{"atoms": "Si3–Si5", "group": "SiH₃, which leaves", "length_ang": 4.051, "bond_order": 0, "charge": -0.24}, {"atoms": "Si3–O2", "group": "O(Si)", "length_ang": 1.666, "bond_order": 0.69, "charge": -1.01, "hydrogen_bonds_accepted": 1, "angle_from_the_leaving_atom": 101}, {"atoms": "Si3–Si4", "group": "SiH₃", "length_ang": 2.347, "bond_order": 0.94, "charge": 0.32, "angle_from_the_leaving_atom": 69}, {"atoms": "Si3–O6", "group": "OH", "length_ang": 1.646, "bond_order": 0.79, "charge": -0.91, "hydrogen_bonds_accepted": 1, "angle_from_the_leaving_atom": 49}, {"atoms": "Si3–H13", "group": "H", "length_ang": 1.483, "bond_order": 0.89, "charge": -0.17, "angle_from_the_leaving_atom": 148}]}, {"point": "saddle 3", "what": "Between the two ends of its descents, H20 moves from O6 to Si5.", "unstable_mode_per_cm": "1029i", "that_mode_mostly_changes": ["O6–H20", "Si5–H20"], "free_energy_at_25_C_kJ_per_mol": {"ωB97M-V": 1.5, "PBE0-D3(BJ)": 8.1, "r²SCAN-D4": -2.4, "LC-ωPBE-D3(BJ)": 20.0, "CCSD(T)": 9.8, "ωB97M-V in C-PCM": -0.3}, "energy_without_thermal_terms_by_ωB97M-V_kJ_per_mol": -56.5, "centre": "Si3", "centre's_charge": 1.18, "centre's_neighbours": [{"atoms": "Si3–Si5", "group": "SiH₃, which leaves", "length_ang": 3.98, "bond_order": 0, "charge": -0.04}, {"atoms": "Si3–O2", "group": "O(Si)", "length_ang": 1.674, "bond_order": 0.66, "charge": -1.01, "hydrogen_bonds_accepted": 1, "angle_from_the_leaving_atom": 103}, {"atoms": "Si3–Si4", "group": "SiH₃", "length_ang": 2.351, "bond_order": 0.93, "charge": 0.31, "angle_from_the_leaving_atom": 72}, {"atoms": "Si3–O6", "group": "OH", "length_ang": 1.626, "bond_order": 0.85, "charge": -0.96, "hydrogen_bonds_accepted": 1, "angle_from_the_leaving_atom": 46}, {"atoms": "Si3–H13", "group": "H", "length_ang": 1.488, "bond_order": 0.88, "charge": -0.19, "angle_from_the_leaving_atom": 148}], "other_changing_bonds": [{"atoms": "Si5–H20", "length_ang": 1.887, "bond_order": 0.49}, {"atoms": "O6–H20", "length_ang": 1.195, "bond_order": 0.43}]}, {"point": "the products' complex", "molecules": "Si₃H₇O₂⁻ + SiH₄ + 3 H₂O", "free_energy_at_25_C_kJ_per_mol": {"ωB97M-V": -107.3, "PBE0-D3(BJ)": -83.8, "r²SCAN-D4": -99.7, "LC-ωPBE-D3(BJ)": -90.3, "CCSD(T)": -100.9, "ωB97M-V in C-PCM": -104.8}, "energy_without_thermal_terms_by_ωB97M-V_kJ_per_mol": -171.9, "centre": "Si3", "centre's_charge": 1.21, "centre's_neighbours": [{"atoms": "Si3–Si5", "group": "SiH₄, which leaves", "length_ang": 4.19, "bond_order": 0, "charge": 0.56}, {"atoms": "Si3–O2", "group": "O(Si)", "length_ang": 1.671, "bond_order": 0.66, "charge": -1.02, "hydrogen_bonds_accepted": 0}, {"atoms": "Si3–Si4", "group": "SiH₃", "length_ang": 2.359, "bond_order": 0.91, "charge": 0.28}, {"atoms": "Si3–O6", "group": "O", "length_ang": 1.596, "bond_order": 0.97, "charge": -1.07, "hydrogen_bonds_accepted": 2}, {"atoms": "Si3–H13", "group": "H", "length_ang": 1.5, "bond_order": 0.83, "charge": -0.23}]}], "barrier": {"at_25_C_kJ_per_mol": {"ωB97M-V": 33.2, "PBE0-D3(BJ)": 37.0, "r²SCAN-D4": 32.0, "LC-ωPBE-D3(BJ)": 38.1, "CCSD(T)": 41.7, "ωB97M-V in C-PCM": 39.7}, "range_over_the_methods_kJ_per_mol": 9.7, "that_range_as_percent_of_ωB97M-V's_barrier": 29, "by_ωB97M-V_it_runs": "from the separate reactants to the reactants' complex", "its_parts_by_ωB97M-V_kJ_per_mol": {"energy_in_a_vacuum": -33.4, "the_continuum": 8.9, "zero_point_energy": 7.5, "thermal_enthalpy": 1.9, "minus_T_times_entropy": 48.3}, "the_same_rise_by_the_structures'_B3LYP-D4_kJ_per_mol": 32.8}, "rates": [{"celsius": 25, "barrier_by_ωB97M-V_kJ_per_mol": 33.2, "log10_of_the_rate_per_second_with_1_mol_per_L_of_etchant": {"ωB97M-V": 7.0, "PBE0-D3(BJ)": 6.3, "r²SCAN-D4": 7.2, "LC-ωPBE-D3(BJ)": 6.1, "CCSD(T)": 5.5, "ωB97M-V in C-PCM": 5.8}}, {"celsius": 80, "barrier_by_ωB97M-V_kJ_per_mol": 44.0, "log10_of_the_rate_per_second_with_1_mol_per_L_of_etchant": {"ωB97M-V": 6.4, "PBE0-D3(BJ)": 5.8, "r²SCAN-D4": 6.7, "LC-ωPBE-D3(BJ)": 5.6, "CCSD(T)": 5.1, "ωB97M-V in C-PCM": 5.6}}], "net_reaction": {"about": "That bond's reaction with the neutral reagent, between separate molecules in the continuum with no explicit water, each at 1 mol/L but for water, which is pure. Against eight measured equilibria, ωB97M-V's net reactions are 28 kJ/mol (109%) too favourable for the four in which HF replaces a borate's OH, and 6 (47%) off on average for the rest.", "smiles": "O + [SiH3]O[SiH]([SiH3])[SiH3] >> O[SiH]([SiH3])O[SiH3] + [SiH4]", "free_energy_at_25_C_kJ_per_mol": {"ωB97M-V": -109.8, "PBE0-D3(BJ)": -87.8, "r²SCAN-D4": -102.6, "LC-ωPBE-D3(BJ)": -94.9, "CCSD(T)": -103.9, "ωB97M-V in C-PCM": -113.9}, "energy_without_thermal_terms_by_ωB97M-V_kJ_per_mol": -95.8}, "starts_in_the_search": 9127, "doubts": ["Some of these results are doubtful; see the notes after them."], "series": ["SiH–SiH₃, with SiH₃ or OSiH₃ on the centre, in which what changes is the number of OSiH₃ groups on the centre", "SiH(OSiH₃)(SiH₃)–SiH₃ with each etchant"], "structures_ang": {"the separate cluster": ["Si -1.988 0.115 1.607", "O -0.361 0.259 1.408", "Si 0.910 0.146 0.347", "Si 0.977 -1.999 -0.621", "Si 0.717 1.803 -1.314", "H -2.421 -1.257 1.243", "H -2.692 1.095 0.742", "H -2.300 0.384 3.029", "H 2.152 0.371 1.133", "H 2.162 -2.101 -1.514", "H 1.068 -3.056 0.421", "H -0.248 -2.240 -1.430", "H 0.690 3.165 -0.717", "H -0.537 1.604 -2.089", "H 1.871 1.711 -2.247"], "the reactants' complex": ["Si 1.310 1.974 1.252", "O 1.067 0.429 0.712", "Si 0.102 -0.897 1.018", "Si -2.171 -0.288 0.966", "Si 0.661 -1.814 3.111", "O -1.575 -1.781 -2.476", "O -0.584 2.474 -1.885", "O 2.350 -0.085 -1.912", "O 0.002 0.213 -3.047", "H 1.998 1.930 2.565", "H 0.005 2.661 1.408", "H 2.155 2.673 0.261", "H 0.388 -1.884 -0.054", "H -2.476 0.577 -0.204", "H -2.528 0.456 2.203", "H -3.007 -1.516 0.898", "H -0.201 -2.995 3.385", "H 2.086 -2.239 3.154", "H 0.437 -0.806 4.181", "H -0.376 1.591 -2.347", "H -1.263 2.256 -1.230", "H -1.064 -2.345 -1.877", "H 2.120 0.076 -0.981", "H 1.463 0.022 -2.392", "H 0.051 0.327 -4.007", "H -0.950 -1.008 -2.702"], "saddle 1": ["Si -0.699 0.054 -4.091", "O -0.374 -0.562 -2.608", "Si -0.225 -0.046 -0.996", "Si 1.482 1.561 -0.993", "Si -2.323 0.819 -0.408", "O 2.079 -0.321 2.417", "O -0.002 0.544 1.479", "O 1.224 -2.693 3.066", "O -1.330 -1.554 2.672", "H 0.447 -0.196 -5.000", "H -1.909 -0.599 -4.651", "H -0.937 1.519 -4.008", "H 0.134 -1.305 -0.309", "H 1.899 1.891 -2.389", "H 1.040 2.831 -0.358", "H 2.697 1.087 -0.277", "H -3.191 0.943 -1.617", "H -3.046 -0.047 0.561", "H -2.207 2.178 0.186", "H 2.749 -0.318 1.719", "H 0.986 0.180 1.901", "H -0.116 1.460 1.769", "H 1.623 -1.787 2.820", "H 1.484 -2.845 3.986", "H -0.973 -0.737 2.245", "H -0.514 -2.057 2.884"], "intermediate 1": ["Si 2.220 0.937 -1.897", "O 0.701 0.617 -1.399", "Si -0.178 0.719 0.266", "Si 0.461 2.946 0.683", "Si 1.103 -1.059 1.138", "O -0.327 -1.713 -2.340", "O -2.349 -2.762 -0.674", "O -1.220 0.734 1.811", "O -2.800 -1.407 1.751", "H 2.760 -0.215 -2.671", "H 2.266 2.134 -2.781", "H 3.140 1.189 -0.753", "H -1.441 0.465 -0.472", "H 1.482 3.516 -0.244", "H 1.003 3.101 2.066", "H -0.727 3.849 0.607", "H 2.304 -1.427 0.334", "H 0.285 -2.300 1.270", "H 1.589 -0.749 2.517", "H 0.067 -0.852 -2.040", "H -1.628 -2.334 -1.185", "H -2.451 -2.237 0.150", "H -2.230 -0.587 1.819", "H -0.736 0.846 2.643", "H -3.712 -1.079 1.755", "H 0.417 -2.333 -2.355"], "saddle 2": ["Si 1.481 -1.102 -2.729", "O 1.118 -0.538 -1.217", "Si 0.110 -0.932 0.055", "Si 1.252 -0.462 2.041", "Si -2.129 -1.519 2.564", "O -1.189 0.096 -0.223", "O 1.945 2.238 -0.831", "O -1.428 1.200 -2.805", "O -0.578 2.814 0.259", "H 2.699 -1.945 -2.660", "H 1.734 0.061 -3.608", "H 0.353 -1.908 -3.255", "H -0.265 -2.352 -0.137", "H 1.096 -1.562 3.027", "H 2.714 -0.299 1.784", "H 0.760 0.806 2.639", "H -1.694 -2.962 2.798", "H -3.636 -1.754 2.650", "H -1.928 -1.016 3.989", "H -1.845 -0.103 0.491", "H 1.102 2.548 -0.433", "H 1.775 1.294 -1.007", "H -1.407 0.815 -1.905", "H -0.653 1.781 -2.832", "H -0.520 2.915 1.222", "H -0.869 1.886 0.126"], "intermediate 2": ["Si 2.796 1.193 0.048", "O 1.189 1.061 -0.342", "Si 0.252 0.733 -1.680", "Si -1.633 2.123 -1.538", "Si -2.870 -1.237 -0.014", "O -0.145 -0.864 -1.709", "O -0.278 0.381 2.058", "O 1.775 -2.471 -0.343", "O 1.200 -1.928 2.351", "H 3.138 2.626 0.207", "H 3.620 0.599 -1.032", "H 3.024 0.481 1.324", "H 1.094 0.987 -2.874", "H -2.665 1.730 -2.533", "H -1.223 3.526 -1.824", "H -2.230 2.088 -0.178", "H -2.787 -0.586 1.371", "H -4.179 -0.582 -0.436", "H -3.442 -2.572 0.448", "H -1.020 -1.081 -1.204", "H 0.157 0.720 1.252", "H -1.153 0.073 1.754", "H 1.111 -1.947 -0.835", "H 1.587 -2.279 0.603", "H 0.672 -1.093 2.304", "H 2.010 -1.682 2.822"], "saddle 3": ["Si 2.987 0.511 -0.218", "O 1.384 0.546 -0.634", "Si 0.097 1.614 -0.558", "Si -1.130 1.270 -2.534", "Si -2.976 -0.776 0.267", "O -0.797 1.342 0.772", "O 1.217 -2.207 2.070", "O 0.407 -2.150 -0.653", "O 0.499 0.356 2.948", "H 3.165 0.988 1.174", "H 3.762 1.380 -1.136", "H 3.448 -0.890 -0.341", "H 0.687 2.978 -0.496", "H -1.454 -0.168 -2.731", "H -0.337 1.722 -3.713", "H -2.404 2.039 -2.519", "H -4.102 -0.464 -0.694", "H -2.429 -2.037 -0.383", "H -3.744 -1.389 1.418", "H -1.669 0.540 0.614", "H 0.928 -2.234 1.133", "H 0.972 -1.305 2.378", "H -0.563 -2.080 -0.603", "H 0.712 -1.229 -0.778", "H 1.306 0.885 3.049", "H 0.032 0.756 2.170"], "the products' complex": ["Si -3.061 -0.385 -0.019", "O -1.584 -0.618 0.651", "Si -0.520 -0.036 1.801", "Si 0.803 -1.894 2.400", "Si 0.210 -1.187 -2.161", "O 0.344 1.201 1.282", "O 2.815 0.919 0.450", "O 2.086 2.267 -1.915", "O -0.443 2.662 -0.760", "H -3.054 0.809 -0.903", "H -3.409 -1.580 -0.823", "H -4.084 -0.186 1.039", "H -1.388 0.329 2.969", "H 1.742 -1.560 3.510", "H -0.029 -3.041 2.869", "H 1.632 -2.389 1.264", "H 0.942 -1.389 -3.439", "H -0.695 -0.024 -2.306", "H -0.585 -2.405 -1.870", "H -0.194 2.090 0.033", "H 2.923 -0.013 0.211", "H 1.865 0.989 0.789", "H 1.165 2.455 -1.624", "H -1.122 2.154 -1.228", "H 1.185 -0.952 -1.075", "H 2.457 1.782 -1.144"]}, "notes_on_the_results": {"doubts": ["The highest point of the climb is the reactants' complex, and no saddle, so the barrier is only a rough one."]}, "run_times": ["search by a learned potential (OrbMol-v2) plus a model of solvation (26 atoms): 931 s on 32 vCPUs (AMD EPYC).", "convergence of saddles, with the descents to their ends, by B3LYP-D4 in C-PCM water, in PySCF, 4 runs (26 atoms): 464 to 1,456 s each on 8 vCPUs (AMD EPYC, Intel Xeon).", "relaxation of the lowest candidates by B3LYP-D4 in C-PCM water, in PySCF, 4 runs (26 atoms): 409 to 465 s each on 8 vCPUs (AMD EPYC, Intel Xeon).", "vibrations by B3LYP-D4 in C-PCM water, in PySCF, 8 runs (15 to 26 atoms): 179 to 821 s each on 16 vCPUs (AMD EPYC, Intel Xeon).", "search by a learned potential (OrbMol-v2) plus a model of solvation, 3 runs (11 to 15 atoms): 121 to 298 s each on 16 vCPUs (AMD EPYC).", "relaxation of the lowest candidates by B3LYP-D4 in C-PCM water, in PySCF, 5 runs (3 to 15 atoms): 15 to 197 s each on 4 vCPUs (AMD EPYC).", "vibrations by B3LYP-D4 in C-PCM water, in PySCF, 4 runs (3 to 13 atoms): 7 to 256 s each on 4 vCPUs (AMD EPYC).", "search by a learned potential (OrbMol-v2) plus a model of solvation, 2 runs (3 to 5 atoms): 10 to 16 s each on 4 vCPUs (AMD EPYC).", "def2-TZVPD single points in PySCF, in four functionals in SMD water, and in ωB97M-V also in C-PCM and a vacuum, 12 runs (3 to 26 atoms): 18 to 869 s each on 4 vCPUs (AMD EPYC, Intel Xeon)."]}